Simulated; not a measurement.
{"formula": "C8H16N2O3", "space_group": "P-1", "property": "Bader charges", "method": {"name": "r²SCAN+rVV10, with Bader's analysis of the density", "program": "our DFT code", "known_error": "In our tests on over 100 crystals, our DFT code's and VASP's mean charges of an element differed by 0.01 e in the median, and by about 0.3 e at most, in perchlorates, where our DFT code's match a calculation with all the electrons."}, "notes": ["Sites are numbered by element in the order of the structure's list, and are given only where an element's atoms differ by 0.05 e or more.", "A Bader charge is not an oxidation state: in a salt it's usually smaller, and in an alloy it also counts how the atoms share the space.", "Our own script averages the atoms' charges, and gives any maximum of the density on a bond between two like atoms of a non-metal or metalloid to those atoms.", "The remaining notes are on the crystal's structure and ground state.", "In a crystal of molecules, the gap in r²SCAN+rVV10 was typically 35 to 45% narrower than by G₀W₀ in our tests."], "caution": "The crystal's structure or ground state is in some doubt; see the notes after the results.", "structure": {"cell": {"a": 6.742, "b": 7.725, "c": 9.35, "alpha": 86.58, "beta": 79.83, "gamma": 72.39}, "sites": [["C", "2i", 0.0189, 0.0918, 0.2624], ["C", "2i", 0.1285, 1.014, 0.7657], ["C", "2i", 0.1461, 0.6225, 0.6044], ["C", "2i", 0.1901, 0.615, 0.8484], ["C", "2i", 0.2237, 0.0459, 0.1525], ["C", "2i", 0.2544, 0.4179, 0.7984], ["C", "2i", 0.2799, 0.4326, 0.6327], ["C", "2i", 0.3292, 0.972, 0.6536], ["H", "2i", 0.0637, 0.0518, 0.3696], ["H", "2i", 0.042, 0.1576, 0.7615], ["H", "2i", 0.0818, 0.64, 0.9517], ["H", "2i", 0.1654, 0.9844, 0.8756], ["H", "2i", 0.1269, 0.3601, 0.8398], ["H", "2i", 0.2034, 0.5788, 0.3181], ["H", "2i", 0.2282, 0.3349, 0.581], ["H", "2i", 0.2546, 0.3038, 0.1593], ["H", "2i", 0.2715, 0.6521, 0.1678], ["H", "2i", 0.2921, 1.0066, 0.5444], ["H", "2i", 0.3275, 0.6584, 0.858], ["H", "2i", 0.3972, 0.3356, 0.8362], ["H", "2i", 0.4207, 0.8286, 0.6545], ["H", "2i", 0.4309, 0.0504, 0.6748], ["H", "2i", 0.4438, 0.4191, 0.5835], ["H", "2i", 0.4513, 0.1493, 0.0431], ["O", "2i", 0.0987, 0.6873, 0.4866], ["O", "2i", 0.2565, 0.5409, 0.2166], ["O", "2i", 0.302, 0.8893, 0.1026], ["N", "2i", 0.086, 0.715, 0.7306], ["N", "2i", 0.3129, 0.1772, 0.1153]], "relaxed_in": "r²SCAN+rVV10", "starting_structure": "a measured one from the Crystallography Open Database"}, "values": {"mean_charges_e": {"C": 0.47, "H": 0.17, "O": -1.26, "N": -1.32}, "charges_of_unlike_sites_e": {"C1": 0.37, "C2": 0.03, "C3": 1.49, "C4": 0.34, "C5": 1.54, "C6": 0.02, "C7": -0.02, "C8": -0.01, "H1": 0.09, "H2": 0.04, "H3": 0.04, "H4": 0.02, "H5": 0.02, "H6": 0.63, "H7": 0.07, "H8": 0.51, "H9": 0.61, "H10": 0.01, "H11": 0.04, "H12": 0.05, "H13": 0.01, "H14": 0.01, "H15": 0.04, "H16": 0.49, "N1": -1.28, "N2": -1.35}, "mean_basin_volumes_Å3": {"C": 7.6, "H": 5.3, "O": 18.0, "N": 13.2}}, "ground_state": {"method": "r²SCAN+rVV10", "program": "our DFT code", "energy_above_hull_meV_per_atom": 88, "magnetic_order": "none"}, "notes_on_the_results": {"notes": ["The remaining notes are on the crystal's structure and ground state.", "Its volume ends 9% smaller and its cell's a ends 6% shorter than in the measured structure from which it began. The calculation leaves out thermal and zero-point expansion."]}, "run_times": {"this_property": ["Our DFT code, r²SCAN+rVV10 single point with Bader charges (58 atoms, 90 k-points): 26 s on 16 vCPUs (AMD EPYC)."]}}